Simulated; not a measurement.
{"formula": "SrRhPt2Ga4", "space_group": "R-3m", "property": "Bader charges", "method": {"name": "r²SCAN, with Bader's analysis of the density", "program": "our DFT code", "known_error": "In our tests on over 100 crystals, our DFT code's and VASP's mean charges of an element differed by 0.01 e in the median, and by about 0.3 e at most, in perchlorates, where our DFT code's match a calculation with all the electrons."}, "notes": ["Sites are numbered by element in the order of the structure's list, and are given only where an element's atoms differ by 0.05 e or more.", "A Bader charge is not an oxidation state: in a salt it's usually smaller, and in an alloy it also counts how the atoms share the space.", "Our own script averages the atoms' charges, and gives any maximum of the density on a bond between two like atoms of a non-metal or metalloid to those atoms.", "Electrons between the atoms, as in an electride, count as an atom's unless the density has a maximum there.", "The values leave out spin–orbit coupling."], "structure": {"cell": {"a": 4.247, "c": 28.158}, "sites": [["Sr", "3a", 0, 0, 0], ["Rh", "3b", 0, 0, 0.5], ["Pt", "6c", 0, 0, 0.2291], ["Ga", "6c", 0, 0, 0.1341], ["Ga", "6c", 0, 0, 0.4065]], "relaxed_in": "r²SCAN", "starting_structure": "a calculated one from the Alexandria database"}, "values": {"mean_charges_e": {"Sr": 1.38, "Rh": -0.53, "Pt": -1.22, "Ga": 0.4}, "charges_of_unlike_sites_e": {"Ga1": 0.73, "Ga2": 0.06}, "mean_basin_volumes_Å3": {"Sr": 20.2, "Rh": 15.9, "Pt": 23.6, "Ga": 15.8}}, "ground_state": {"method": "r²SCAN", "program": "our DFT code", "energy_above_hull_meV_per_atom": 100, "magnetic_order": "none"}, "run_times": {"this_property": ["Our DFT code, r²SCAN single point with Bader charges (8 atoms, 722 k-points): 19 s on 4 vCPUs (AMD EPYC)."]}}